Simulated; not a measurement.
{"formula": "Ca2FeO3Cl", "space_group": "P4/nmm", "property": "surface energy and band edges", "of": {"face": "(1 0 2)", "termination": "half a plane of Cl, with O at 1.28 Å, Fe at 1.44 Å, Ca at 2.23 Å, O at 2.36 Å, O at 2.95 Å, Cl at 3.35 Å, Ca at 3.44 Å, Ca at 3.87 Å, half a plane of Cl at 3.96 Å and O at 4.36 Å beneath it as cut"}, "method": {"name": "r²SCAN+U (U = 2.5 eV on Fe) on a slab, with HSE06 for the band edges that are marked so", "program": "dft", "known_error": "Magnets with a gap are untested, and on ten faces of other crystals ionisation energies were on average 0.8 eV too low in r²SCAN and 0.4 eV off in HSE06, and up to 1.7 and 1.1 too low. No slab in those tests had a U."}, "notes": ["The slab was started in the crystal's magnetic order, and no other was tried at the face.", "The band edges are the crystal's own, and leave out the face's states in the gap.", "The moments are sizes, for each element's outermost atoms, however deep those lie. Each is within a sphere whose radius is about 0.4 of its atom's shortest bond, so a change in that bond at the face changes the value by that alone.", "The cut isn't flat, but goes round some atoms.", "The cut breaks 13.3 Ca–O (2.42 to 2.73 Å), 11.6 Ca–Cl (2.94 to 3.32 Å), 3.3 Fe–O (1.95 Å) and 1.7 Fe–Cl (2.97 Å) bonds per nm², for the two new faces together.", "With a U, the d or f electrons at a face may have several states, and no other was sought.", "The slab is bare and stoichiometric. A learned potential (PET-OMat) chose its cut and starting positions, from which r²SCAN+U relaxed it, with its middle held. A reconstruction may have been missed.", "The remaining notes are on the crystal's structure and ground state.", "In our tests on oxides, the gap in r²SCAN with a U missed measured ones by 0.5 eV on average, and was about as often too wide as too narrow.", "r²SCAN+U can choose the wrong magnetic order, or give one to a crystal that really has none."], "caution": "Some of these results are doubtful; see the notes after them.", "structure": {"origin_choice": 2, "cell": {"a": 3.831, "c": 13.763}, "sites": [["Ca", "2c", 0.25, 0.25, 0.0934], ["Ca", "2c", 0.25, 0.25, 0.3376], ["Fe", "2c", 0.25, 0.25, 0.7945], ["O", "2c", 0.25, 0.25, 0.932], ["O", "4f", 0.75, 0.25, 0.2302], ["Cl", "2c", 0.25, 0.25, 0.5791]], "relaxed_in": "r²SCAN+U (U = 2.5 eV on Fe)", "starting_structure": "a measured one from the Crystallography Open Database", "slab": {"atoms": 168, "thickness_A": 20.1, "surface_cell": {"a": 7.66, "b": 15.75, "gamma": 90.0}}}, "values": {"surface_energy_J_per_m2": 0.78, "ionisation_energy_eV": 5.96, "electron_affinity_eV": 3.14, "ionisation_energy_hse06_eV": 6.58, "electron_affinity_hse06_eV": 2.7, "gap_at_face_eV": 2.47, "filled_surface_states_above_valence_top_eV": 0.22, "empty_surface_states_below_conduction_bottom_eV": 0.13, "tensile_surface_stress_averaged_over_directions_N_per_m": 1.0, "outer_atoms_move_out_from_slab_middle_A": {"Cl": -0.17}, "moment_within_spheres_of_topmost_atoms_μB": {"Fe": 3.71}, "their_moment_within_spheres_in_the_crystal_μB": {"Fe": 3.77}}, "ground_state": {"method": "r²SCAN+U", "program": "dft", "energy_above_hull_meV_per_atom": 6, "magnetic_order": "antiferromagnetic"}, "notes_on_the_results": {"notes": ["The surface energy isn't converged with thickness, or else the two slabs' spins or orbitals are in different states: a thinner slab gives 0.85 J/m².", "Relaxed in a learned potential, the crystal itself gains a little by distorting, which may have lowered this surface energy by up to 0.06 J/m².", "The surface stress isn't converged with thickness: a thinner slab gives 1.3 N/m.", "Another cut of this face gives 0.82 J/m²."]}, "run_times": {"this_property": ["The learned potential PET-OMat, first guess at the structure, which DFT may not use (28 atoms): 9 s on 4 vCPUs (Intel Xeon).", "The learned potential PET-OMat, screening and relaxations of candidate slabs, 6 runs: from 11 s (at most 96 atoms) to 8.2 min (at most 200 atoms, 9 faces) on 16 vCPUs, summing to 17 min.", "r²SCAN+U relaxation in a fixed cell, 8 runs (6 k-points, spin-polarised, cell with vacuum): from 81 s (84 atoms, 6 steps) to 8.4 min (168 atoms, 8 steps) on 16 vCPUs (AMD EPYC), summing to 36 min.", "r²SCAN+U single point, 15 runs (spin-polarised): from 13 s (28 atoms, 42 k-points) to 4.5 min (168 atoms, 6 k-points, cell with vacuum) on 16 vCPUs (AMD EPYC), summing to 26 min.", "r²SCAN+U single point with band energies, 4 runs (6 k-points, bands at 17 k-points, spin-polarised, cell with vacuum): from 7.5 min (140 atoms) to 14 min (168 atoms) on 16 vCPUs (AMD EPYC), summing to 43 min.", "r²SCAN+U single point with band energies (28 atoms, 16 k-points, bands at 1 k-point, spin-polarised): 20 s on 4 vCPUs (AMD EPYC).", "HSE06 single point with band energies (28 atoms, 16 k-points, bands at 1 k-point, spin-polarised): 32 s on 16 vCPUs (AMD EPYC).", "HSE06 single point, 4 runs (2 k-points, spin-polarised, cell with vacuum): from 3.8 min (84 atoms) to 6.0 min (112 atoms) on 16 vCPUs (AMD EPYC), summing to 19 min.", "Together these used 38 vCPU-hours.", "These runs were for 4 cuts of its faces together."]}}